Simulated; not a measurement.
{"material": "amorphous Al₇₆Hf₁₈La₆ oxide", "family": "amorphous high-κ oxides", "design": {"base": "Al", "second": "Hf", "second_percent": 18, "third": "La", "third_percent": 6, "fourth": null, "fourth_percent": 0, "nitrogen": 0}, "nominal_atomic_percent": {"Al": 29.34, "Hf": 6.95, "La": 2.32, "O": 61.39}, "method": "One cell of this glass, which learned potentials quenched from the melt and DFT then relaxed. One cell's values scatter about the glass's. Springs kept the hot anions from pairing. So fast a quench leaves more disorder than a real glass has, and the composition may really crystallise or unmix. VASP then calculated the cells in r²SCAN+rVV10 at one k-point, without spin. A cell counts as relaxed if no force is over 0.15 eV/Å. A learned potential proposes how the ions follow a strain or a field, and directions in which it slides are pinned. That can leave one cell's modulus a fifth too high. The moduli are Voigt's averages, an upper bound. Neighbours are counted within 1.32 times the cation's usual distance to its three nearest anions, and their means are over the cations. The mean bond length averages each kind of bond's median. The formation energy is from the elements' crystals and molecules, whose runs had their own cutoff and k-meshes, with no correction. The electrons' responses are plain r²SCAN's. The spectrum is of independent electrons on a finer mesh, with the empty bands raised by HSE06's shift. Tauc's line is fitted where α is 30,000 to 200,000 per cm, and no gap is given where it ends well below the cells' lowest transitions. The index is at 633 nm, from ε∞ in a finite field, with that spectrum's dispersion.", "check_against_measurements": {"summary": "Against measurements on dense films and bulk glasses of oxides and oxynitrides, this method's mean error, and its root-mean-square error in a change, were: density 1% low and 5% (45 cases); Young's modulus 18% low and 21% (29 cases); index 1% high and 3% (34 cases); dielectric constant κ 3% low and 37% (76 cases); Tauc gap 13% low and 23% (31 cases, and 1 with no value). Over amorphous materials of all sorts, they were 1% high and 2% for 50 bond lengths, and 1% high and 13% for 53 coordination numbers. No formation energy or thermal conductivity was compared.", "properties": {"density": {"bar": "met", "least_change_taken_as_resolved": "12%"}, "Young's modulus": {"bar": "missed, with an error in a change of 21% (23% among films), against a bar of 11% and 64% for predicting no change", "least_change_taken_as_resolved": "26%"}, "refractive index": {"bar": "missed, with an error in a change of 4.1% among films, against a bar of 3.5% and 19% for predicting no change", "least_change_taken_as_resolved": "7%"}, "dielectric constant κ": {"bar": "missed, with an error in a change of 37% (45% among films), against a bar of 15% and 90% for predicting no change", "least_change_taken_as_resolved": "57%"}, "Tauc gap": {"bar": "missed, with an error in a change of 23%, against a bar of 9% and 39% for predicting no change", "least_change_taken_as_resolved": "26%"}, "mean bond length": {"bar": "missed, with an error in a change of 2.7% among films, against a bar of 2% and 22% for predicting no change", "least_change_taken_as_resolved": "4%"}, "mean coordination number": {"bar": "missed, with an error in a change of 13% (15% among films), against a bar of 10% and 69% for predicting no change", "least_change_taken_as_resolved": "17%"}}}, "atoms_in_the_cell": {"Al": 30, "Hf": 7, "La": 2, "O": 62}, "density_g_per_cm3": 4.808, "youngs_modulus_gpa": 149.873, "mean_coordination": 5.128, "mean_bond_length_angstrom": 1.944, "formation_energy_ev_per_atom": -3.344, "bulk_modulus_gpa": 130.579, "shear_modulus_gpa": 57.26, "failures": [], "structure_from_the_learned_potential": {"cubic_cell_side_angstrom": 10.49, "positions_angstrom": {"Al": [[9.876, 6.821, 1.521], [2.968, 3.234, 1.93], [10.171, 9.591, 2.813], [4.099, 5.492, 0.56], [7.066, 1.043, 1.874], [5.57, 2.012, 7.279], [3.287, 5.415, 3.686], [1.804, 6.822, 9.889], [1.162, 10.207, 6.067], [7.653, 7.743, 9.05], [10.416, 2.489, 2.262], [3.978, 10.201, 5.429], [4.03, 1.039, 0.074], [8.788, 0.625, 7.334], [2.409, 9.625, 0.19], [6.623, 6.641, 0.984], [9.64, 1.237, 4.367], [7.56, 6.194, 3.62], [8.253, 9.439, 0.621], [5.533, 3.007, 1.149], [2.181, 0.631, 3.117], [0.361, 5.845, 4.688], [4.332, 5.021, 6.423], [0.006, 8.965, 8.679], [1.253, 1.355, 8.704], [1.969, 7.774, 2.572], [5.03, 7.418, 4.262], [6.371, 9.934, 7.444], [9.096, 1.976, 10.118], [4.745, 8.23, 9.543]], "Hf": [[3.347, 3.565, 8.767], [5.964, 3.037, 4.04], [7.078, 9.661, 4.217], [6.695, 4.427, 8.951], [9.065, 7.892, 5.875], [2.486, 7.255, 6.898], [8.556, 3.824, 5.634]], "La": [[10.037, 4.845, 8.655], [1.793, 2.972, 5.744]], "O": [[1.444, 9.417, 2.967], [10.377, 2.722, 0.58], [8.906, 9.046, 9.395], [5.423, 2.741, 8.92], [10.196, 9.597, 6.978], [7.706, 9.663, 6.301], [3.278, 7.644, 8.709], [0.524, 6.797, 2.917], [4.881, 7.026, 0.347], [2.618, 9.188, 6.01], [6.844, 1.127, 3.897], [7.014, 2.835, 2.137], [3.968, 3.024, 6.85], [9.677, 8.636, 1.443], [8.274, 3.412, 9.641], [1.339, 3.226, 8.411], [9.82, 0.817, 2.598], [7.368, 9.767, 2.266], [3.754, 3.011, 0.379], [7.138, 0.922, 7.994], [1.616, 1.029, 7.036], [4.463, 4.53, 4.684], [5.581, 1.228, 0.861], [4.495, 2.885, 2.69], [0.649, 7.275, 5.747], [9.691, 2.98, 3.827], [5.002, 0.317, 6.742], [9.095, 6.111, 4.667], [4.337, 6.823, 5.85], [9.858, 1.281, 8.656], [2.607, 5.241, 6.992], [2.788, 5.311, 9.88], [5.906, 6.594, 2.863], [9.075, 1.729, 5.966], [1.153, 10.045, 9.516], [0.208, 6.188, 0.113], [3.143, 5.006, 1.986], [7.99, 4.561, 7.363], [7.178, 7.617, 4.736], [3.35, 7.188, 3.478], [6.088, 8.484, 8.361], [9.236, 9.506, 4.319], [7.459, 6.118, 9.769], [4.084, 9.763, 10.074], [5.71, 4.682, 0.526], [7.241, 4.55, 4.227], [1.769, 4.899, 4.297], [2.971, 1.513, 9.214], [5.092, 9.185, 4.475], [10.406, 4.482, 6.125], [6.498, 2.809, 5.987], [3.382, 0.914, 4.362], [1.666, 2.403, 2.723], [2.163, 7.96, 0.786], [7.009, 8.27, 0.25], [8.234, 6.312, 1.948], [2.762, 0.458, 1.353], [5.051, 5.133, 8.018], [0.827, 0.706, 4.637], [8.605, 7.233, 7.598], [8.213, 0.739, 0.487], [0.874, 7.416, 8.441]]}}, "structure_relaxed_by_dft": {"cubic_cell_side_angstrom": 10.476, "positions_angstrom": {"Al": [[9.866, 6.819, 1.516], [2.945, 3.244, 1.918], [10.165, 9.57, 2.817], [4.094, 5.485, 0.556], [7.053, 1.042, 1.883], [5.564, 2.005, 7.274], [3.287, 5.413, 3.683], [1.815, 6.829, 9.864], [1.16, 10.19, 6.057], [7.643, 7.73, 9.043], [10.394, 2.484, 2.249], [3.976, 10.184, 5.422], [4.035, 1.039, 0.07], [8.776, 0.611, 7.317], [2.405, 9.623, 0.192], [6.614, 6.623, 0.98], [9.635, 1.255, 4.364], [7.545, 6.175, 3.603], [8.243, 9.431, 0.619], [5.521, 3.009, 1.151], [2.186, 0.637, 3.117], [0.358, 5.819, 4.687], [4.327, 5.022, 6.419], [10.474, 8.948, 8.658], [1.246, 1.354, 8.696], [1.976, 7.762, 2.573], [5.047, 7.41, 4.263], [6.36, 9.916, 7.439], [9.081, 1.967, 10.091], [4.73, 8.217, 9.525]], "Hf": [[3.331, 3.567, 8.758], [5.933, 3.027, 4.035], [7.078, 9.65, 4.208], [6.686, 4.419, 8.94], [9.048, 7.869, 5.861], [2.472, 7.242, 6.878], [8.535, 3.826, 5.613]], "La": [[10.016, 4.859, 8.638], [1.806, 2.967, 5.75]], "O": [[1.453, 9.406, 2.973], [10.385, 2.683, 0.559], [8.886, 9.046, 9.374], [5.418, 2.729, 8.919], [10.179, 9.582, 6.96], [7.698, 9.644, 6.295], [3.258, 7.637, 8.698], [0.524, 6.789, 2.915], [4.877, 7.013, 0.331], [2.611, 9.167, 5.988], [6.819, 1.121, 3.888], [6.997, 2.838, 2.146], [3.971, 3.018, 6.849], [9.668, 8.63, 1.438], [8.266, 3.407, 9.631], [1.334, 3.221, 8.384], [9.809, 0.812, 2.605], [7.364, 9.75, 2.261], [3.752, 3.033, 0.375], [7.128, 0.919, 7.982], [1.627, 1.011, 7.037], [4.45, 4.52, 4.686], [5.574, 1.23, 0.871], [4.471, 2.892, 2.681], [0.644, 7.256, 5.739], [9.666, 2.992, 3.811], [4.986, 0.311, 6.744], [9.074, 6.085, 4.659], [4.334, 6.812, 5.844], [9.842, 1.277, 8.631], [2.605, 5.229, 6.989], [2.781, 5.31, 9.862], [5.895, 6.58, 2.845], [9.059, 1.725, 5.957], [1.14, 10.027, 9.507], [0.213, 6.199, 0.104], [3.136, 5.014, 1.98], [7.977, 4.557, 7.353], [7.151, 7.592, 4.722], [3.353, 7.185, 3.485], [6.078, 8.463, 8.352], [9.228, 9.461, 4.316], [7.461, 6.104, 9.757], [4.08, 9.753, 10.057], [5.711, 4.681, 0.525], [7.209, 4.546, 4.223], [1.767, 4.888, 4.283], [2.954, 1.516, 9.219], [5.094, 9.177, 4.474], [10.394, 4.481, 6.11], [6.489, 2.798, 5.976], [3.389, 0.927, 4.365], [1.656, 2.398, 2.718], [2.169, 7.956, 0.79], [7.009, 8.251, 0.257], [8.231, 6.29, 1.943], [2.769, 0.459, 1.362], [5.043, 5.123, 8.014], [0.829, 0.711, 4.634], [8.601, 7.22, 7.598], [8.199, 0.743, 0.488], [0.867, 7.403, 8.415]]}}, "run_times": ["melt and quench on the learned potential PET-MAD-S 1.6 (with VASP's single points, to correct its pressure), 6 runs (101 atoms): 6,147 to 8,657 s each on 4 vCPUs (AMD EPYC).", "r²SCAN+rVV10 relaxation in VASP, 6 runs (101 atoms): 241 to 598 s each on 16 vCPUs (AMD EPYC).", "r²SCAN response to a field in VASP, 4 runs (101 atoms): 1,224 to 1,772 s each on 16 vCPUs (AMD EPYC).", "r²SCAN+rVV10 force constants in VASP, 4 runs (101 atoms): 571 to 893 s each on 16 vCPUs (AMD EPYC).", "r²SCAN+rVV10 elastic constants in VASP, 6 runs (101 atoms): 935 to 1,313 s each on 16 vCPUs (AMD EPYC).", "HSE06 levels in VASP, 4 runs (101 atoms): 147 to 249 s each on 16 vCPUs (AMD EPYC, Intel Xeon).", "r²SCAN optical spectrum in VASP, 4 runs (101 atoms): 574 to 758 s each on 16 vCPUs (AMD EPYC)."]}